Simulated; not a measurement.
{"formula": "HfZr3O8", "space_group": "I-42m", "property": "barrier to an ion's migration", "of": {"ion": "O", "charge": -2, "mechanism": "vacancy", "path": "the easiest"}, "method": {"name": "r²SCAN in a supercell, on paths from nudged elastic bands in the learned potential PET-MAD", "program": "The DFT code, with UPET 0.3.1 and ASE 3.30 for the paths", "known_error": "For doubly charged ions in crystals without moments we have compared only four barriers with measurements, which plain r²SCAN missed by 0.1 to 0.3 eV, three of them too low."}, "notes": ["The barrier is the least energy, above the lowest form of one isolated vacancy, at which the hops that were found join into an endless path. The energy to make the vacancy, its binding to other defects, and zero-point motion are left out.", "The supercell has 96 atoms and repeats every 10.2 Å, with the crystal's lattice held. The vacancy is made by removing O²⁻, against a uniform background charge, so no polaron goes with it.", "The potential's own values come from structures that the learned potential PET-MAD relaxed and DFT didn't. The potential was trained on r²SCAN, and has no notion of charge.", "An element's sites are numbered in the order in which the structure lists them.", "Fixed settings of the search for hops, unless a run says otherwise: BFGS relaxes the defect's forms to 0.015 eV/Å or for 150 steps, whichever comes first. A band starts with 5 to 9 images between its ends, and has springs of 1 eV/Å² and the improved tangent. FIRE moves it to 0.3 eV/Å or for 25 steps, and then, with its top image climbing and looser limits for the others, to 0.04 eV/Å or for 80 steps. A band that passes a resting place is split there. A top image that hasn't settled is then moved on its own, by BFGS. A hop is given up if its ends relax to other places, if over 0.12 eV/Å is left on its top image, or if an atom jumps over 2.2 Å between images. In a larger cell BFGS relaxes each form and saddle to 0.01 eV/Å or for 110 steps, with a saddle kept from moving along its band. Any band still running 120 minutes into the search is stopped, and so is any relaxation at 180 minutes.", "Fixed settings of DFT's correction of a hop: it takes up to 10 quasi-Newton steps, which start from the potential's force constants and move no atom over 0.2 Å. They end once the next is predicted to change the energy by under 0.02 eV, or 0.06 after the last that is allowed, and that change is added. A saddle whose first forces reach 0.15 eV/Å (rms) is also tested by a step off it, if any step is left.", "The values leave out spin–orbit coupling.", "The remaining notes are on the crystal's structure and ground state.", "The gap in r²SCAN is typically 20 to 30% too narrow, by our tests."], "caution": "Some of these results are doubtful; see the notes after them.", "structure": {"cell": {"a": 5.084, "c": 10.444}, "sites": [["Hf", "2a", 0, 0, 0], ["Zr", "2b", 0, 0, 0.5], ["Zr", "4d", 0, 0.5, 0.25], ["O", "8i", 0.2487, 0.2487, 0.098], ["O", "8i", 0.2501, 0.2501, 0.8487]], "relaxed_in": "r²SCAN", "starting_structure": "an ordered model of a disordered alloy, made by putting other elements into a structure from the Materials Project or the Crystallography Open Database and relaxing it with the learned potential PET-OMat"}, "values": {"barrier_eV": 0.52, "path_crosses_the_crystal": "in the ab plane", "hops_calculated_in_DFT": [{"between": "O1 and O2", "length_Å": 2.6, "direction": "in the bc plane", "saddle_above_the_lowest_form_eV": 0.48}, {"between": "O1 and O2", "length_Å": 2.61, "direction": "in the bc plane", "saddle_above_the_lowest_form_eV": 0.52}, {"between": "O1 and O2", "length_Å": 2.6, "direction": "along c", "saddle_above_the_lowest_form_eV": 0.55}, {"between": "O1 and O2", "length_Å": 2.62, "direction": "along c", "saddle_above_the_lowest_form_eV": 0.56}], "energy_above_the_lowest_form_eV": {"O1": 0.0, "O2": 0.03}, "neighbours_of_the_moving_ion": {"at_the_limiting_saddle": "2 Zr at 1.98 Å and 8 O at 2.67 to 3.02 Å", "nearest_other_atom_there": "Zr at 3.16 Å", "nearest_Zr_there_had_they_not_moved": "1.82 Å", "nearest_Zr_when_it_is_on_its_lattice_site": "3 at 2.07 to 2.39 Å"}, "by_the_learned_potential_alone": {"barrier_without_size_correction_eV": 0.53, "energies_along_the_limiting_hop_without_size_correction_eV": [0.0, 0.18, 0.44, 0.53, 0.45, 0.21, 0.02], "limiting_hop_bows_by_Å": 0.0}}, "ground_state": {"method": "r²SCAN", "program": "dft", "energy_above_hull_meV_per_atom": 32, "magnetic_order": "none"}, "notes_on_the_results": {"notes": ["As the potential relaxes it in this supercell, without DFT, the vacancy is lowest at O1. It is 0.02 eV higher at O2.", "The barrier isn't corrected for the strain between the defect and its periodic copies, which is often worth 0.1 eV. The potential's correction, from a cell of 192 atoms (12.7 Å), wasn't applied, since its energies, on structures that it relaxed and DFT didn't, shift there against each other by up to 0.30 eV, which is more than strain would explain, so the cell's size may matter more than usual. By a sum over point charges, the charge's interaction with its copies makes the barrier too high by about 0.5 eV divided by the static permittivity, which wasn't calculated.", "On the potential's vacancy and saddle, r²SCAN found forces of 0.07 eV/Å (rms). Relaxing them in r²SCAN moved atoms by up to 0.06 Å. That took 1 step for the vacancy and 1 step for the saddle.", "Joining hops into one network in all three directions takes 0.56 eV, by a calculation that rests partly on structures which only the potential relaxed.", "In the supercell the potential has 0.53 eV for the saddle that limits its own easiest path, and on the same structures, with no atom moved, a second potential, PET-OMat, has 0.52 eV.", "The search follows a limited number of forms and hops, and can miss a lower path. Of 13 candidate hops, 7 were followed to a saddle."]}, "run_times": {"this_property": ["The learned potential PET-MAD, relaxations and nudged elastic bands for a vacancy's hops (95 atoms, at least 7 paths, minima and saddles relaxed again with 191 atoms): 9.7 min on 16 vCPUs (Intel Xeon).", "The learned potential PET-MAD, finite-difference Hessian to precondition DFT's steps, 6 runs (95 atoms): 93 s to 1.8 min each on 4 vCPUs (Intel Xeon), summing to 9.9 min.", "r²SCAN single point, 12 runs (95 atoms, 1 k-point, charged cell): 19 to 50 s each on 4 vCPUs, summing to 5.6 min.", "Together these used 3.6 vCPU-hours."]}}